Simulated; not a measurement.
{"series": "Exchange of hydroxide, oxide or water for H₃PO₄, to give Ti(IV) with n × phosphate, at a net charge of 0", "what_changes": "the number of ligands, n", "about": "These values are gathered from the members' own records, and the series may have further members that aren't given here. A pair of members is compared in the methods that have both. The methods disagree on it if two put it in opposite orders, each by more than any stated margin, and it's otherwise too close to tell if one is within that margin. Signs are counted likewise. A percentage is null where the mean size is within the margin. Agreement between methods doesn't show that they're right.", "quantities": [{"quantity": "log₁₀ K of exchange, with 12 outer waters", "methods_and_checks": ["Single points in def2-TZVPD and SMD water, with any CCSD(T) in a local approximation (DLPNO) and near its basis limit, on B3LYP-D4's structures and vibrations of the lowest forms that a learned potential proposed, at 25 °C. Any CCSD(T) has ωB97M-V's outer waters. All methods share their arrangements, which scatter by about 6 kJ/mol a solute, so small differences between members may be chance. We found too few measured constants of this sort to check it. As a rough guide, this is the check of our binding constants. Against 553 binding constants that were measured, or follow from measured constants, ωB97M-V's values with 12 outer waters were 2.5 powers of ten off on average (50% of their mean size), with a mean error of +1.8.", {"for": ["n = 1"], "about": "The local approximation can err more for a metal's oxo ions than for other species. On seven such reactions it was within 0.04 eV of canonical CCSD(T) for four, and off by 1.0, 2.2 and 2.3 powers of ten for the rest, the last being for HMnO₄'s pKa with no outer waters, which it puts at −2.0 against the canonical −4.3 (about 50% off)."}], "members": [{"member": "n = 1", "note": "[Ti(OH)₄(H₂O)₂] + H₃PO₄ ⇌ [TiO(HPO₄)(H₂O)₄] + H₂O.", "ωB97M-V": 7.6, "PBE0-D3(BJ)": 6.7, "r²SCAN-D4": 4.5}, {"member": "n = 2", "note": "[TiO(HPO₄)(H₂O)₄] + H₃PO₄ ⇌ [TiO(H₂PO₄)₂(H₂O)₃] + H₂O.", "ωB97M-V": 5.2, "PBE0-D3(BJ)": 2.7, "r²SCAN-D4": 2.0}]}, {"quantity": "log₁₀ K of exchange, with no outer waters", "methods_and_checks": ["Single points in def2-TZVPD and SMD water, with any CCSD(T) in a local approximation (DLPNO) and near its basis limit, on B3LYP-D4's structures and vibrations of the lowest forms that a learned potential proposed, at 25 °C. Each species' form was chosen by ωB97M-V, allowing for outer waters, and so needn't be its lowest without them, or in another method. We found too few measured constants of this sort to check it. As a rough guide, this is the check of our binding constants. Against 553 binding constants that were measured, or follow from measured constants, ωB97M-V's values with no outer waters were 9.3 powers of ten off on average (185% of their mean size), with a mean error of +9.3.", {"for": ["n = 1"], "about": "The local approximation can err more for a metal's oxo ions than for other species. On seven such reactions it was within 0.04 eV of canonical CCSD(T) for four, and off by 1.0, 2.2 and 2.3 powers of ten for the rest, the last being for HMnO₄'s pKa with no outer waters, which it puts at −2.0 against the canonical −4.3 (about 50% off)."}], "members": [{"member": "n = 1", "note": "[Ti(OH)₄(H₂O)₂] + H₃PO₄ ⇌ [TiO(HPO₄)(H₂O)₄] + H₂O.", "ωB97M-V": 6.8, "PBE0-D3(BJ)": 7.1, "r²SCAN-D4": 5.6, "LC-ωPBE-D3(BJ)": 8.7}, {"member": "n = 2", "note": "[TiO(HPO₄)(H₂O)₄] + H₃PO₄ ⇌ [TiO(H₂PO₄)₂(H₂O)₃] + H₂O.", "ωB97M-V": 9.6, "PBE0-D3(BJ)": 9.7, "r²SCAN-D4": 9.2, "LC-ωPBE-D3(BJ)": 10.0}]}, {"quantity": "the product's shortest bond from the centre to that ligand, in Å", "methods_and_checks": ["B3LYP-D4 in C-PCM water, with no outer waters. Each species' form was chosen by ωB97M-V, allowing for outer waters, and so needn't be its lowest without them, or in another method."], "members": [{"member": "n = 1", "note": "In [TiO(HPO₄)(H₂O)₄].", "B3LYP-D4": 1.913}, {"member": "n = 2", "note": "In [TiO(H₂PO₄)₂(H₂O)₃].", "B3LYP-D4": 1.958}]}]}